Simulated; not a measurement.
{"formula": "Ba3P6O6N8", "space_group": "P-3", "property": "point defect", "of": {"defect": "S on N's site", "site": ["N", "6g", 0.0229, 0.3283, 0.4019]}, "method": {"name": "r²SCAN supercell at one k-point, searched from several starting structures in PBEsol, corrected for its size, and set against HSE06's band edges", "program": "VASP 6.6.1, with our DFT code for the band edges and the permittivity, and pydefect 0.10.1 for the correction"}, "notes": ["The remaining notes are on the crystal's structure and ground state.", "The gap in r²SCAN is typically 20 to 30% too narrow, by our tests."], "structure": {"cell": {"a": 7.419, "c": 6.333}, "sites": [["Ba", "1a", 0, 0, 0], ["Ba", "2d", "1/3", "2/3", 0.1146], ["P", "6g", 0.1763, 0.4002, 0.6027], ["O", "6g", 0.0772, 0.3679, 0.8211], ["N", "2d", "1/3", "2/3", 0.5724], ["N", "6g", 0.0229, 0.3283, 0.4019]], "relaxed_in": "r²SCAN", "starting_structure": "a measured one from the Crystallography Open Database"}, "values": {"host_band_gap_eV": 6.03, "stable_charges": [1, -1, -2, -3], "transition_levels": [{"charges": "+1/-1", "above_valence_band_eV": 3.62, "below_conduction_band_eV": 2.41}, {"charges": "-1/-2", "above_valence_band_eV": 4.0, "below_conduction_band_eV": 2.03}, {"charges": "-2/-3", "above_valence_band_eV": 4.8, "below_conduction_band_eV": 1.23}], "formation_energy_with_fermi_level_at_valence_band_top_eV": {"+1": 0.37, "0": 4.1, "-1": 7.61, "-2": 11.61, "-3": 16.41}, "formation_energy_with_fermi_level_in_mid_gap_eV": 3.38, "growth_for_these_energies": {"chemical_potentials_from_elements_at_0_K_eV": {"S": -1.47, "N": -0.99}, "in_equilibrium_with": ["solid Ba₃P₁₄ from the Materials Project", "solid BaP₁₀ from the Materials Project", "solid BaS from the Materials Project", "solid Ba₃(PO₄)₂ from the Materials Project"]}, "unpaired_electrons": {"+1": 0, "-1": 0, "-2": 1, "-3": 0}, "capture_of_a_carrier": {"charge_before": -1, "captures": "hole", "zero_phonon_line_eV": 3.51, "relaxation_energy_eV": 1.46, "mean_phonon_energy_meV": 62, "huang_rhys_factor": 23.5, "classical_barrier_to_nonradiative_capture_eV": 0.71, "emission_peak_if_radiative_eV": 2.04, "emission_width_at_300_K_eV": 0.78}}, "ground_state": {"method": "r²SCAN", "program": "our DFT code", "energy_above_hull_meV_per_atom": 0, "magnetic_order": "none"}, "notes_on_the_results": {"notes": ["Charges from +1 to −3 were calculated, in a supercell of 69 atoms whose images lie 9.8 Å apart. There, at one mean-value k-point, away from Γ, VASP relaxed 23 defect structures with PBEsol, and then, with r²SCAN, the best at each charge that the defect held. A relaxation stops, often at its first step in the second functional, once it is predicted to gain under 4 meV more in the first or 8 meV in the second, and that gain is counted. One that runs out of steps may have up to 50 meV left. The size correction (after Kumagai and Oba) uses a static permittivity of 9.9 to 11.0 by axis. Of two sites it is on the one that is lowest at a charge of +1, by 1.39 eV in PBEsol. Its other charges were started only there, and on another site its levels may differ.", "Aligned by the mean electrostatic potential, HSE06's valence-band top lies 0.64 eV below r²SCAN's, and its conduction-band bottom 0.28 eV above r²SCAN's, whose gap is 5.11 eV with the supercell's settings. Unless it is said below, a deep level stays put while those edges move, so its depth changes by that edge's shift.", "The level (+1/−1) takes more than one electron at once (negative U), and there the charge 0 lies 0.11 eV higher.", "At a charge of +1, it has 2 P at 2.04 to 2.07 Å, where N had 2 P at 1.60 Å, and lies 0.5 Å off the site. At a charge of −1, it has 2 P at 1.96 to 2.64 Å and 1 Ba at 2.87 Å, where N had 2 P at 1.60 Å, and lies 1.0 Å off the site. At a charge of −2, with one unpaired electron and 50% of the atoms' spin on one P, it has 1 P at 1.94 Å, where N had 2 P at 1.60 Å (of which 1 P is now 2.59 Å away), and lies 0.6 Å off the site, and one P atom has moved 1.4 Å off its site. At a charge of −3, it has 4 P at 2.17 to 2.79 Å, 1 N at 2.58 Å and 1 Ba at 2.83 Å, where N had 2 P at 1.60 Å, and lies 2.2 Å off the site.", "By these energies the crystal can't form from N₂ and O₂ at 1000 K and 1 bar (−1.03 eV for N and −1.10 eV for O), so the growth that needs the least of those gases is taken, whether or not it is the best.", "At a charge of −1 the defect can capture a hole from the valence-band top, which frees 3.51 eV. The atoms then move, by 3.2 amu^½ Å in mass-weighted distance, and give 1.46 eV to phonons, so the emission peaks at 2.04 eV. Of that relaxation, 0.35 eV is the correction for the cell's size, mostly for the ions' polarisation beyond it. The motion and its forces are only those within the cell. By the forces that set off that motion, the phonons' mean energy is 62 meV, and so the Huang–Rhys factor is 23. That makes the band 0.71 eV wide at half its height in the cold, and 0.78 eV at 300 K. The two states' parabolas cross 0.71 eV up, which is the classical barrier to capture without light. Any error in HSE06's gap passes into these energies. This capture is at the level (0/−1), 3.51 eV above the valence-band top and 2.52 eV below the conduction-band bottom. That isn't among the levels above, since the state at a charge of 0 misses being stable by 0.11 eV where it comes nearest. In that state, with one unpaired electron and 81% of the atoms' spin on one P, one S and one O, it has 2 P at 1.99 to 2.36 Å, where N had 2 P at 1.60 Å, and lies 0.8 Å off the site. Stiff modes rule the phonons' mean energy, so the Huang–Rhys factor is a lower bound. The hole is taken from its band's edge, though by this method it first traps itself in this crystal, by 0.23 eV, which would lower the zero-phonon line by as much. In our tests in GaN, this method's emission peaks were 0.15 to 0.9 eV too low.", "With the Fermi level less than 0.56 eV below the conduction-band bottom its energy is below zero, so it would form until it had pushed the Fermi level back.", "By this method, the last electron at a charge of −3 is bound hardly more deeply, if at all, than one that traps itself in the perfect crystal, which gains 1.42 eV with its self-interaction avoided. So it may belong or pass to the host, and that charge may not be stable. At a charge of −3 it has moved so far that it is really an interstitial beside a vacancy. Only the nearest neighbours are listed, so longer bonds may be left out. HSE06 often makes so wide a gap too narrow, by a few tenths of an eV or, in the widest, by over 2 eV, so levels may lie further from one edge or both than is given, and one just inside the true gap may be missed. The edges' error also passes into the formation energies of charged states, and of those with a shallow or localised carrier."], "on_the_method": {"known_error": "Twenty donors' levels were 0.15 eV from measured ones on average, but the seven deeper than 0.1 eV were 0.4 off and the worst 1.4; formation energies were 0.5 eV off for Schottky and Frenkel pairs, nearly all in halides, and a like calculation of neutral oxygen vacancies was 0.8 eV off."}}, "run_times": {"this_property": ["Our DFT code, r²SCAN single point (23 atoms, 36 k-points): 11 s on 4 vCPUs (AMD EPYC).", "Our DFT code, HSE06 single point with band energies (23 atoms, 18 k-points, bands at 2 k-points): 61 s on 16 vCPUs (AMD EPYC).", "Our DFT code, r²SCAN single point with band energies (23 atoms, 80 k-points, bands at 4 k-points): 15 s on 4 vCPUs (AMD EPYC).", "Our DFT code, r²SCAN DFPT Γ-point phonons, permittivity and Born charges with their ground state (23 atoms, 36 k-points, further k-points of its own for the field's response): 33 s on 16 vCPUs (AMD EPYC).", "pydefect, finite-size charge corrections, 25 runs: 1 to 3 s each on 4 vCPUs (AMD EPYC), summing to 66 s.", "Its runs, timed or not, include those on the perfect crystal, and any on an element, but not those behind its hull of competing phases."]}}